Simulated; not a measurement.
{"title": "Selective deposition: HfCl₄ [hafnium tetrachloride] on a layer of the inhibitor BuCCH [1-hexyne] on bare Ru(0001)", "layer": {"each_molecule_binds_by": "BuCCH → C₆H₉* + ½ H₂", "molecules_in_the_full_cell": 10, "molecules_per_nm2": 6.3, "note": "The layer is taken as given here, whether or not it would form and last at a process's temperature."}, "notation": "A star marks what is bound to the surface, and an inhibitor's group is written as its formula in square brackets.", "series": [{"series": "Selective deposition: HfCl₄ [hafnium tetrachloride] on a layer of BuCCH [1-hexyne] on each surface", "what_changes": "the surface"}, {"series": "Selective deposition: each precursor on a layer of BuCCH [1-hexyne] on bare Ru(0001)", "what_changes": "the precursor"}, {"series": "Selective deposition: HfCl₄ [hafnium tetrachloride] on a layer of each inhibitor on bare Ru(0001)", "what_changes": "the inhibitor"}], "method": {"slab": "The slab was cut from the bulk crystal, with 4 atomic layers. The lowest 2 are held at the bulk's places. Its pattern was then repeated in a wider cell. Learned potentials proposed the layer's packing. For this record DFT relaxed all but the 50 held atoms of the slab's 250 (Ru₁₀₀C₆₀H₉₀), in a periodic cell of 13.49 by 13.49 Å at 120° (1.57 nm²) that is 32.5 Å high. Those atoms and that height are the full layer's.", "dft": "Plane-wave PAW DFT, with a cutoff of 510 eV (around which the plane waves fade out), a 2×2 mesh of k-points shifted from Γ by 0.5 and 0.5 of a step, Gaussian smearing of 0.2 eV and a dipole correction. Each gas is one molecule in a box, at the same cutoff. Structures were converged on r²SCAN+rVV10's own forces, to 0.05 eV/Å, or at worst 0.1, unless a doubt says otherwise, by our optimiser, in which a learned potential only chooses the next point. Each energy is then a single point with a search for lower electronic states, magnetic ones included. The values in optB88-vdW and rev-vdW-DF2 are such single points on r²SCAN+rVV10's structures, and not those methods' own minima or saddles.", "search": "The structures were proposed by the potential PET-MAD (PET-MAD-S 1.6, learned from r²SCAN without spin), with D3(BJ) added. For binding, the whole precursor was dropped on the layer from up to 40 starts, and the lowest were briefly annealed with the layer. A reaction's own start counts as bound too, unless the potential's way in to it has a hump that would hinder it. A lower start behind such a hump is noted, or listed as a reaction if it binds by over 1.8 eV. Each search's energies count from the lowest, in DFT, of a few forms of the layer alone, among them any lower one that it had itself made. These reactions were searched, unless a note says otherwise: the sort that is fastest on the clean face and up to two others, at the roomiest places that the layer leaves, and the likeliest of a few sorts of attack on the inhibitor. For each, the precursor was lowered into the layer from up to 40 starts, held with its bonds half made, and annealed. The lowest structures were climbed to saddles, or scanned along those bonds. Where the top was low, the precursor was also drawn back out by stages, to look for a higher point on its way in. DFT then converged the best path's top and its products, but didn't follow the path between them. A saddle has a negative curvature in DFT along the reacting bonds, and may have soft unstable motions besides. Where none was reached, the top is a structure that springs held, without the springs' energy, which can lie above or below the true saddle. Where the way in has a top too, the values are for the one whose free energy at 500 K is estimated to be higher, and each rate takes whichever is higher by its own method and temperature. A second learned potential also annealed some of the best structures, and its structure is used where DFT found that clearly lower. A lower pose or path, or another reaction altogether, may exist.", "states": "All of these are r²SCAN+rVV10's, unless a key names another method. An atom's number is its place in the cell, and a bonded neighbour is any atom within about 1.3 times the sum of the covalent radii, which at a saddle can be a mere contact. Energies count from the surface before the step, with any arriving gas far away. The dipole is the whole cell's, and is positive where its positive end is on top. The room above a site is the mean distance to the inhibitors' nearest heavy atom from points 1.5, 3 and 4.5 Å above it, each counted up to 6 Å. Positions are those of the precursor and the atoms that hold it, with the vacuum along +z.", "rates": "Rates are by transition-state theory, from each named method's energies on r²SCAN+rVV10's structures, with a value for each temperature. The spread is the range of the methods' logarithms. rev-vdW-DF2 and optB88-vdW are close kin, so their agreement shows little. Gases are ideal, with their translation, rigid rotation, symmetry number and spin. Vibrations from the clean face are r²SCAN+rVV10's harmonic ones for the same sort of state without the inhibitor, so they leave out any entropy that crowding takes. Estimated vibrations come from a rule of ours, which turns a gas's rigid motions into soft vibrations and is fitted to calculated ones, so their prefactors are only typical ones. On 919 calculated states, most of them outside that fit, it misses the free energy's thermal part by 12% on average (about 13-fold in a rate at 280 °C), and by far more with bulky ligands, so it's shifted to match a like calculated state where there is one. Every site is taken to cover 0.2 nm², to match the calculated one, to ignore its neighbours and to trap each molecule that strikes it while it's empty. Desorption follows from that by detailed balance. “At once” marks a constant over kT/h, about 10¹³ s⁻¹, where this theory fails and no spread is given. A reaction's rate is how fast an unreacted site is converted for good, if that were its only reaction. A product can fall back until its by-product leaves, or until a further step uses it up, which is assumed to take a second. Only the time that a site spends unreacted is counted, so a rate can exceed that step's. The rate includes the wait for a molecule, so it can't exceed the collisions, and methods that all reach that limit may still differ on the barrier. Tunnelling, other conformers and a weakly bound molecule's free gliding are left out, so the spread isn't the whole error. These are single steps on an ideal face, and not rates of growth."}, "known_errors": ["This method's transition states missed our check against measurements: r²SCAN+rVV10 put 18 of 19, mostly of small molecules on silicon and metals, lower against the gas than experiments do, and was off by 0.38 eV on average (76% of their mean size, or 3.7 decades in a rate at 250 °C), and rev-vdW-DF2 by 0.30 eV (59%). A second check judged r²SCAN+rVV10's mean errors by pass marks that we fixed beforehand. Its measurements are mostly of small molecules, and its desorptions mostly of weakly bound ones, near 200 K. The 55 free-energy barriers to desorption from metals were 22% off, mostly too high, which passes, but is no better than guessing one value for all (rev-vdW-DF2 was 30% off, mostly too low, and misses). Without Au and Ag r²SCAN+rVV10's error is 32%, which would miss. The 31 on bare oxides and graphite were 18% off, which passes (rev-vdW-DF2 was 29% off, and misses). The 20 prefactors of desorption were 1.5 decades off, mostly too high, which only just passes, but is no better than guessing one value for all. The 16 free-energy barriers to a first reaction on metals were 26% off, mostly too low, which misses (rev-vdW-DF2 was 26% off, mostly too low, and misses). The 14 free-energy barriers to a layer's decomposition on metals were 51% off, mostly too high, which misses, and is no better than guessing one value for all (rev-vdW-DF2 was 50% off, and misses). The worst was four times too high, in a perfect layer that left its fragments no free site, and 3 more layers gave no value. The 10 chances that a precursor reacts at a collision were 4.2 decades off, too high in 8, which misses, and is no better than guessing one value for all (rev-vdW-DF2 was 4.0 decades off, too high in 8, and misses). About half of those references are our estimates from the dose that saturates a face, whereas the calculation is for its best site. The 12 chances that H₂ or CH₄ reacts at a collision with a metal were 1.6 decades off, too high in 12, which passes (rev-vdW-DF2 was 1.0 decades off, too high in 10, and passes). The 43 full layers' densities were 27% off, which misses. On metals the outcome was right for 42 of 43 molecules that react on heating, and 18 of 27 that leave whole, which misses. Another 5 of its slowest cases hadn't ended. No rate was checked for a precursor of Mo, Ru or Hf, on a native oxide, or for any precursor on a layer.", "The layer is one packing in a small periodic cell, on an ideal slab, and a missing molecule repeats in every cell. A real layer has a range of gaps, and boundaries and dirt, and can spread aside to make room. A co-reactant can also change it, as by hydrolysing a silane's remaining ligands. So these numbers don't say whether a real film grows. No barrier in a layer has been checked against a measurement.", "Forty cases on layers were searched again, from another seed and with twice the effort. In r²SCAN+rVV10, 76 bound states moved by 0.06 eV on average (5% of the binding), and three were lower by 0.2 to 0.9 eV. 126 reactions' tops moved by 0.15 eV (13% of their mean distance from the gas's level): 12 were lower by 0.2 to 1.3 eV, and 14 higher by 0.2 to 1.0. So the fastest rate at 250 °C moved over a hundredfold on 17 of 75 faces. Both searches share their potentials and their rules for sites, and can miss the same path.", "Outside the rates, energies are electronic ones, extrapolated to no smearing, with no zero-point, thermal or entropy terms and no spin–orbit coupling. They hold for this slab and coverage, and the slab's size wasn't varied for this case.", "These are calculated steps on ideal slabs, and no forecast of whether or where a film grows, even where the methods agree. A rule that we built on such steps called 22 of 50 published cases of selective deposition rightly (44%), where always saying “no selectivity” gets 25."], "on_the_full_layer": {"the_layer_alone": {"room_above_the_roomiest_site_Å": 1.7, "work_function_eV": 3.33, "dipole_e_Å": 1.6}, "binding": {"value": {"quantity": "adsorption energy of the whole precursor, which is negative where it binds", "eV": {"r²SCAN+rVV10": -0.34, "optB88-vdW": -0.46, "rev-vdW-DF2": -0.29}, "agreement": "The slab's 3 methods with dispersion agree on the sign, and span 0.17 eV, or 50% of r²SCAN+rVV10's value."}, "held_by": "no bond or hydrogen bond, going by distances", "shortest_distances_Å": {"its Hf to an inhibitor's H": 2.75}, "height_of_its_Hf_above_the_undisturbed_layer's_highest_heavy_atom_Å": 3.4, "bader_charge_of_the_bound_molecule_e": 0.0}, "reactions": [{"sort": "scission of its Hf–Cl bond", "equation": "HfCl₄ → HfCl₃* + Cl*"}], "not_searched": ["No attack on the inhibitor was searched, since none of the usual sorts suits it and this precursor."], "rates": {"celsius": [150, 250, 350], "gas_pressure_Pa": 10, "log10_collisions_with_a_site_per_second": [4.2, 4.1, 4.1], "the_whole_molecule": {"vibrations": "estimated", "entropy_of_adsorption_J_per_mol_K_at_250_C_and_1_bar": -164, "desorption": {"log10_rate_constant_per_second": {"r²SCAN+rVV10": ["at once", "at once", "at once"], "rev-vdW-DF2": ["at once", "at once", "at once"], "optB88-vdW": [12.4, "at once", "at once"]}}, "log10_share_of_sites_taken_if_it_did_not_react": {"r²SCAN+rVV10": [-9.6, -10.2, -10.6], "rev-vdW-DF2": [-10.2, -10.6, -10.9], "optB88-vdW": [-8.2, -9.1, -9.6], "spread": [2.0, 1.5, 1.3]}}, "reactions": [{"equation": "HfCl₄ → HfCl₃* + Cl*"}]}}, "on_the_layer_with_one_molecule_missing": {"the_layer_alone": {"room_above_the_roomiest_site_Å": 2.8, "work_function_eV": 3.42, "dipole_e_Å": 1.52}, "binding": {"value": {"quantity": "adsorption energy of the whole precursor, which is negative where it binds", "eV": {"r²SCAN+rVV10": -0.37, "optB88-vdW": -0.49, "rev-vdW-DF2": -0.32}, "agreement": "The slab's 3 methods with dispersion agree on the sign, and span 0.17 eV, or 46% of r²SCAN+rVV10's value."}, "held_by": "no bond or hydrogen bond, going by distances", "shortest_distances_Å": {"its Hf to an inhibitor's H": 2.8}, "height_of_its_Hf_above_the_undisturbed_layer's_highest_heavy_atom_Å": 2.8, "bader_charge_of_the_bound_molecule_e": 0.0}, "reactions": [{"sort": "scission of its Hf–Cl bond", "equation": "HfCl₄ → HfCl₃* + Cl*"}], "not_searched": ["No attack on the inhibitor was searched, since none of the usual sorts suits it and this precursor."], "rates": {"celsius": [150, 250, 350], "gas_pressure_Pa": 10, "log10_collisions_with_a_site_per_second": [4.2, 4.1, 4.1], "the_whole_molecule": {"vibrations": "estimated", "entropy_of_adsorption_J_per_mol_K_at_250_C_and_1_bar": -164, "desorption": {"log10_rate_constant_per_second": {"r²SCAN+rVV10": ["at once", "at once", "at once"], "rev-vdW-DF2": ["at once", "at once", "at once"], "optB88-vdW": [11.9, 12.8, "at once"]}}, "log10_share_of_sites_taken_if_it_did_not_react": {"r²SCAN+rVV10": [-9.2, -9.8, -10.3], "rev-vdW-DF2": [-9.9, -10.4, -10.7], "optB88-vdW": [-7.8, -8.7, -9.3], "spread": [2.1, 1.7, 1.4]}}, "reactions": [{"equation": "HfCl₄ → HfCl₃* + Cl*"}]}}, "run_times": ["annealing of the layer with the learned potential PET-MAD and D3(BJ), 2 runs (235 to 250 atoms): 808 to 1,422 s each on 16 vCPUs (AMD EPYC).", "search for the precursor's poses on the layer with the learned potential PET-MAD and D3(BJ), 2 runs (240 to 255 atoms): 1,030 to 1,479 s each on 16 vCPUs (AMD EPYC).", "search for the precursor's reaction in the layer with the learned potential PET-MAD and D3(BJ), 2 runs (240 to 255 atoms): 4,942 to 6,544 s each on 16 vCPUs (AMD EPYC).", "r²SCAN+rVV10 relaxation of a molecule in the DFT code, with the learned potential PET-MAD choosing the steps (5 atoms): 25 s on 8 vCPUs (AMD EPYC).", "r²SCAN+rVV10 single point of a molecule in the DFT code, with a search for lower electronic states (5 atoms): 30 s on 8 vCPUs (AMD EPYC).", "r²SCAN+rVV10 relaxation, with the learned potential PET-MAD choosing the steps, 9 runs (235 to 255 atoms): 237 to 1,320 s each on 16 vCPUs (AMD EPYC, Intel Xeon).", "anneals by molecular dynamics, and relaxations with a learned potential, and not DFT, 4 runs (240 to 255 atoms): 143 to 169 s each on one shared H100.", "r²SCAN+rVV10 single point, with a search for lower electronic states, 8 runs (235 to 255 atoms): 1,862 to 6,807 s each on 16 vCPUs (AMD EPYC, Intel Xeon).", "r²SCAN+rVV10 held relaxation, with the learned potential PET-MAD choosing the steps, 2 runs (240 to 255 atoms): 1,170 to 1,605 s each on 16 vCPUs (AMD EPYC, Intel Xeon).", "rev-vdW-DF2 single point, with a search for lower electronic states, 7 runs (235 to 255 atoms): 1,205 to 4,039 s each on 16 vCPUs (AMD EPYC, Intel Xeon).", "optB88-vdW single point, with a search for lower electronic states, 8 runs (235 to 255 atoms): 1,185 to 3,778 s each on 16 vCPUs (AMD EPYC, Intel Xeon).", "rev-vdW-DF2 single point of a molecule in the DFT code, with a search for lower electronic states (5 atoms): 24 s on 8 vCPUs (AMD EPYC).", "optB88-vdW single point of a molecule in the DFT code, with a search for lower electronic states (5 atoms): 24 s on 8 vCPUs (AMD EPYC).", "a run of the DFT code that needed more memory (255 atoms): 3,324 s on 16 vCPUs (Intel Xeon).", "rev-vdW-DF2 single point, with a search for lower electronic states (255 atoms): 591 s on 32 vCPUs (AMD EPYC).", "r²SCAN+rVV10 search for a saddle in the DFT code, with the learned potential PET-MAD choosing the steps, 2 runs (240 atoms): 4,358 to 5,375 s each on 16 vCPUs (Intel Xeon)."]}